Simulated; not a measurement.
{"formula": "LiAgZn2F6", "space_group": "C2/c", "property": "relaxed structure and formation energy", "method": {"name": "r²SCAN", "program": "dft", "known_error": "On oxides and halides in our tests, it missed measured formation enthalpies by 0.07 eV per atom and volumes by 1% on average. Its competing phases and elements may have used any of our builds. Put on one zero, their energies agreed within 0.13 meV per atom in nine of ten, but about one magnetic run in fifty ended in another state."}, "notes": ["A learned potential took the relaxation's first steps, and DFT finished it. No distortion of lower symmetry was looked for, except any that an order of spins or orbitals brings, so the crystal may be unstable against one.", "The hull is built from a list of measured and predicted phases of these elements, in the same method. Most of those were relaxed by a learned potential and then loosely by DFT, which in a few left the potential's cell as it was.", "In our tests the cohesive energies of 22 transition metals missed by 0.4 eV per atom on average, and a compound carries its elements' errors in proportion.", "A label such as F1 counts that element's sites, in the structure's order.", "The formation energy is relative to bcc Li, fcc Ag, hcp Zn and F₂ molecules.", "Our list of phases has no other structure of this formula, so none was compared.", "r²SCAN puts Cu's and Ag's filled d levels too high, so such a compound's gap is typically 1 to 2 eV too narrow, and can close."], "values": {"formation_energy_eV_per_atom": -2.332, "energy_above_hull_meV_per_atom": 94, "cohesive_energy_eV_per_atom": 3.6, "band_gap_eV": 2.42, "gap_is_direct": false, "least_direct_gap_eV": 2.43, "density_g_per_cm3": 4.11, "volume_Å3_per_atom": 14.54, "magnetic_order": "none", "dimensions_of_bonding": 3, "is_polar": false, "nearest_neighbours_Å": {"Li–F": 1.84, "Zn–F": 1.88, "Ag–F": 2.44}, "neighbours": {"Li": "4 F (2 at 1.84 and 2 at 1.86 Å) [LiF₄ tetrahedron, angles 101 to 128°]", "Ag": "6 F (2 at 2.44, 2 at 2.48 and 2 at 2.50 Å)", "Zn": "5 F (4 at 1.88 to 1.98 and 1 at 2.23 Å) [ZnF₅ trigonal bipyramid]", "F1": "1 Li at 1.84 Å, 1 Zn at 1.88 Å and 1 Ag at 2.44 Å", "F2": "3 Zn (1 at 1.97, 1 at 1.98 and 1 at 2.23 Å, the nearest two 132° apart)", "F3": "1 Li at 1.86 Å, 1 Zn at 1.91 Å and 2 Ag at 2.48 and 2.50 Å"}, "shortest_distances_of_other_pairs_Å": {"Li–Ag": 3.15, "Zn–Zn": 3.25, "Li–Zn": 3.35, "Ag–Zn": 3.75, "Ag–Ag": 3.84}, "lowest_mixture_of_other_formulas": [{"formula": "AgZnF3", "space_group": "R-3c", "share_of_atoms": 0.5, "formation_energy_eV_per_atom": -2.028, "structure_is_by_analogy": true}, {"formula": "ZnF2", "space_group": "P4_2/mnm", "share_of_atoms": 0.3, "formation_energy_eV_per_atom": -2.591, "structure_is_from": "the Materials Project"}, {"formula": "LiF", "space_group": "Fm-3m", "share_of_atoms": 0.2, "formation_energy_eV_per_atom": -3.171, "structure_is_from": "the Materials Project"}], "energy_above_that_mixture_meV_per_atom": 94}, "structure": {"cell": {"a": 9.433, "b": 11.078, "c": 6.079, "beta": 113.72}, "sites": [["Li", "4e", 0, 0.1817, 0.25], ["Ag", "4e", 0, 0.8938, 0.25], ["Zn", "8f", 0.1441, 0.4117, 0.6684], ["F", "8f", 0.0944, 0.2548, 0.5448], ["F", "8f", 0.1105, 0.4439, 0.9642], ["F", "8f", 0.1347, 0.077, 0.1895]], "relaxed_in": "r²SCAN", "before_relaxation": {"source": "a calculated one from the Alexandria database", "space_group": "C2/c", "cell": {"a": 9.732, "b": 11.147, "c": 6.234, "beta": 113.23}, "sites": [["Li", "4e", 0, 0.1822, 0.25], ["Ag", "4e", 0, 0.8932, 0.25], ["Zn", "8f", 0.1468, 0.4128, 0.6709], ["F", "8f", 0.0935, 0.2553, 0.5451], ["F", "8f", 0.1099, 0.4456, 0.9599], ["F", "8f", 0.1354, 0.0768, 0.1894]]}}, "notes_on_the_results": {"notes": ["Through its 4 F, Li shares edges with 3 Ag, and corners with 4 Zn. Through its 6 F, Ag shares edges with 3 Li and 2 Ag, and corners with 6 Zn. Through its 5 F, Zn shares edges with 2 Zn, and corners with 2 Li, 3 Ag and 2 Zn (Zn–F–Zn 132°).", "No moments survive from a start with parallel spins.", "The band gap is indirect, from a point near k = (0.19, 0, −0.24) to Γ. At their nearest, the two edges' k-points lie 0.25 Å⁻¹ apart. The least direct gap lies at Γ. Here k is in the reciprocal axes of the conventional cell."]}, "run_times": {"relaxation_and_ground_state": ["The learned potential PET-MAD, first guess at the structure, which DFT may not use (20 atoms): 15 s on 4 vCPUs (AMD EPYC).", "r²SCAN single point (20 atoms, 36 k-points, spin-polarised): 27 s on 4 vCPUs (Intel Xeon).", "r²SCAN single point (20 atoms, 150 k-points): 16 s on 16 vCPUs (Intel Xeon).", "r²SCAN relaxation (20 atoms, 36 k-points, 5 steps): 10 s on 16 vCPUs (Intel Xeon).", "r²SCAN single point with band energies (20 atoms, 36 k-points, bands at 89 k-points): 17 s on 16 vCPUs (Intel Xeon).", "r²SCAN single point with band energies (20 atoms, 36 k-points, bands at 15 k-points): 19 s on 4 vCPUs (Intel Xeon).", "Together these used 16 vCPU-minutes."]}}